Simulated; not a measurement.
{"formula": "BaMnS3", "space_group": "C2/c", "property": "electric field gradients and quadrupole couplings", "method": {"name": "r²SCAN", "program": "dft", "known_error": "In our tests on 74 crystals, none a known magnet or with a U, 83 quadrupole couplings lay typically 10% from the measured ones, but small ones can be far off, and in four salts with nearly degenerate d orbitals Fe's Mössbauer splittings were mostly 1.6 to 3 times too large."}, "notes": ["The gradients are for atoms at rest. Vzz is the tensor's principal value of largest size. A coupling is the size of eQVzz/h, for the isotope's tabulated quadrupole moment Q (Stone, IAEA, INDC(NDS)-0833, 2021). A site's number counts its element's sites in the structure's order.", "The gradients are those of the magnetic state, whose order, uneven filling of the orbitals or slight distortion can give a site a gradient or an asymmetry that the structure's symmetry forbids. Where it makes a site's atoms differ, the largest is given. An NQR line leaves out the hyperfine field of that order, which would split it.", "The remaining notes are on the crystal's structure and ground state.", "r²SCAN can choose the wrong magnetic order, or give one to a crystal that really has none."], "caution": "The crystal's structure or ground state is in some doubt; see the notes after the results.", "structure": {"cell": {"a": 6.718, "b": 11.579, "c": 5.799, "beta": 95.7}, "sites": [["Ba", "4e", 0, 0.3317, 0.25], ["Mn", "4a", 0, 0, 0], ["S", "4e", 0, 0.8402, 0.25], ["S", "8f", 0.2393, 0.0787, 0.2778]], "relaxed_in": "r²SCAN", "starting_structure": "a guess, made by putting other elements into another crystal's structure, and relaxing or resizing it with learned potentials"}, "values": {"sites": {"Ba": {"Vzz_1e21_V_per_m2": 8.54, "asymmetry": 0.05, "isotope": "137Ba", "quadrupole_coupling_size_MHz": 48.8, "highest_NQR_line_MHz": 24.4}, "Mn": {"Vzz_1e21_V_per_m2": -1.35, "asymmetry": 0.68, "Vzz_axis": "at 27° to its shortest bond (to S)", "isotope": "55Mn", "quadrupole_coupling_size_MHz": 10.8, "highest_NQR_line_MHz": 3.0}, "S1": {"Vzz_1e21_V_per_m2": -9.41, "asymmetry": 0.17, "isotope": "33S", "quadrupole_coupling_size_MHz": 15.8, "highest_NQR_line_MHz": 7.93}, "S2": {"Vzz_1e21_V_per_m2": -9.07, "asymmetry": 0.15, "isotope": "33S", "quadrupole_coupling_size_MHz": 15.2, "highest_NQR_line_MHz": 7.64}}}, "ground_state": {"method": "r²SCAN", "program": "dft", "energy_above_hull_meV_per_atom": 0, "magnetic_order": "antiferromagnetic"}, "notes_on_the_results": {"notes": ["By Löwdin's projections, Mn's d orbitals hold 5.43 electrons, and dxy + dx²−y² − (dxz + dyz)/2 − dz² is −0.04, with z along the axis of Vzz. These counts move charge from anions to cations, so they compare only between sites with like neighbours, and to about 0.03 electron. A positive imbalance makes Vzz more positive, but uneven p orbitals, which aren't counted, often outweigh it.", "The remaining notes are on the crystal's structure and ground state.", "The crystal's relaxation began in space group Cc with 10 atoms in the primitive cell, and ended within 0.03 Å of the higher symmetry of space group C2/c.", "Without a U, the gap in r²SCAN of a compound with moments on an open d shell can be several times too narrow."]}, "run_times": {"this_property": ["r²SCAN single point with electric field gradients (20 atoms, 84 k-points, spin-polarised): 32 s on 16 vCPUs (AMD EPYC).", "r²SCAN single point (20 atoms, 84 k-points, spin-polarised): 44 s on 16 vCPUs (AMD EPYC).", "Together these used 20 vCPU-minutes."]}}